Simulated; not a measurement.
{"formula": "Li7USe6", "space_group": "R3", "property": "magnetic ordering temperature, exchange couplings and magnons", "method": {"name": "r²SCAN fit to collinear orders' energies, with a classical Monte Carlo", "program": "The DFT code and UppASD 6.0.2", "known_error": "Our tests had too few crystals with such spins to give its error."}, "notes": ["The couplings are from the energies of collinear orders, with the relaxed crystal held. 6 runs were made, in cells of up to 28 atoms. The k-meshes have 18 to 25 points.", "The Curie–Weiss temperature is much rougher than an ordering temperature, and can have the wrong sign where couplings compete.", "With the same couplings, quantum spins S would have mean-field and Curie–Weiss temperatures (S + 1)/S times as large as these classical ones.", "The remaining notes are on the crystal's structure and ground state.", "A partly filled 5f shell has several states in r²SCAN, and a calculation can end in one that is up to 0.1 eV per atom above the lowest, with another gap and another ranking of the magnetic orders.", "The ground state's moments on uranium are the spins alone, without the orbital moments that spin–orbit coupling brings. The real moments on uranium, and their order, may be quite different, or they may vanish.", "r²SCAN puts the filled 5f levels of uranium too high and the empty ones too low, so the real gap may be much wider than r²SCAN's.", "With spin–orbit coupling a gap in r²SCAN is usually too narrow, so it needn't be nearer the real one than the gap without.", "r²SCAN can choose the wrong magnetic order, or give one to a crystal that really has none."], "caution": "The crystal's structure or ground state is in some doubt; see the notes after the results.", "values": {"neel_temperature_K": null}, "structure": {"cell": {"a": 7.283, "c": 19.572}, "sites": [["Li", "3a", 0, 0, 0], ["Li", "9b", 0.004, 0.7051, 0.5532], ["Li", "9b", 0.0072, 0.3638, 0.4567], ["U", "3a", 0, 0, 0.3383], ["Se", "9b", 0.0288, 0.6746, 0.0861], ["Se", "9b", 0.0357, 0.3415, 0.9238]], "relaxed_in": "r²SCAN", "starting_structure": "a calculated one from the Alexandria database"}, "ground_state": {"method": "r²SCAN", "program": "dft", "energy_above_hull_meV_per_atom": 21, "magnetic_order": "antiferromagnetic"}, "notes_on_the_results": {"notes": ["Because of the f moments of U, none of the figures below is given as a value.", "They are fitted to E = −Σ J e·e over pairs of unit vectors, so a positive J favours parallel spins. There are 2 couplings, out to 7.8 Å, which take in those of longer bonds. The fit misses the energies by 0.06 meV per spin, where those energies span 3.6 meV per spin. So large a misfit could hide weak couplings that matter, so the results are rough. The spins are U 1.0 μB, as their shares of the net moment when all are parallel. Spin–orbit coupling is left out, and the functional describes the f moments of U badly, so what follows may be far from the truth.", "The chief couplings in meV, each with the first atom's number of such neighbours and how their spins lie: U–U −0.16 (6 at 7.28 Å, parallel), −0.59 (6 at 7.76 Å, opposed).", "All of one atom's couplings add up to: U +2.61 meV. In such a sum each counts as positive where it favours this order. In the model, parallel spins lie 3.6 meV per spin above this order, with the structure held.", "In the model this order is stable against every small turn, so no spiral, canting or other order lies lower.", "In a classical Monte Carlo (UppASD) it orders at 5.7 K, against 10 K in mean field. The Curie–Weiss temperature is −18 K for these classical spins.", "Magnons, by UppASD's linear spin-wave theory without anisotropy: their band is 7.1 meV wide, and long waves travel at 7.1 km/s in the fastest direction and 1.4 in the slowest.", "The remaining notes are on the crystal's structure and ground state.", "The ground state's band edges weren't searched for again with spin–orbit coupling, so its gap with that may be too wide."]}, "run_times": {"this_property": ["r²SCAN single point, 6 runs (28 atoms, spin-polarised): from 8 s to 19 s (both of those: 18 k-points) on 16 vCPUs, summing to 78 s.", "UppASD, classical Heisenberg Monte Carlo temperature scan with the model's ground state and spin waves (2 spins and 12 couplings per cell, supercells of some thousands of spins): 12 s on 16 vCPUs (Intel Xeon).", "Together these used 24 vCPU-minutes."]}}